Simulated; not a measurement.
{"material": "amorphous SiO₂/largely crystalline HfO₂ with an oxide layer of Ga, at 10.9×10¹⁴ cations/cm²", "family": "thinner and thicker dipole layers between amorphous silica and largely crystalline hafnia", "design": {"dopant": "Ga", "codopant": null, "share": 50, "cations": 12}, "added_cations_1e14_per_cm2": {"Ga": 10.88}, "method": "Learned potentials made this structure. NEP89 quenched the two films, and PET-MAD relaxed them, and then, with every mass set to 25 u, melted the middle of the stack at 5000 K, held it at 3200 K for 4.5 ps, cooled it to 1400 K in 9 ps and then to 100 K, and relaxed it. r²SCAN at 500 eV (PAW, Γ point, dipole correction) then relaxed it for up to 12 steps, towards 0.12 eV/Å. Atoms tagged 0 stayed where the potentials put them, and those tagged 2 moved as one body. The undoped stacks' and crystalline oxides' values were calculated beforehand in the DFT code, with the same PAW files. A threshold shift is the vacuum step of a blank, which is the same stack with a layer of HfO₂, less this stack's. The blank's layer has as many cations as this one. What HSE06 adds to the blank is taken from a blank with eight. No cell was tested for whether bonds still join the silica to the hafnia.", "check_against_measurements": "At this dose the method failed its check. With La, Al and Y, mean shifts from the blank were 0.37 V off, where predicting no shift gives 0.29, though the three came out in the measured order. From the stack with no layer, which wasn't the check's zero, they were 0.20 V off. The measured values were interpolated or scaled from other doses, and the other elements and quantities are unchecked at this one. No measured shift was compared for Ga.", "limits": "There is no silicon channel, gate metal or fixed charge, and the layer was put at the interface by hand. The potentials have no explicit long-range electrostatics. PET-MAD's energies favour large dipoles more than r²SCAN's do, so it probably exaggerates differences between layers. The slab's free faces can set its gap. The melt's height is fixed by an assumed volume for each oxide, which the added thickness mostly repeats.", "note": "This is one small glass. Its step scatters from glass to glass by 0.6 to 1.2 V, depending on the layer, so only the mean of many is a prediction. A state's shares are as the DFT code divides it among the atoms, and another division would give other shares.", "zero_of_the_shifts": "The blank only adds HfO₂ to HfO₂, which should shift nothing, yet its vacuum step lies 0.41 ± 0.05 V from that of the stack with no layer, for an unknown cause. So the zero of these shifts is unsure by about that much, and those from the blank were mostly more negative than the measured ones.", "threshold_shift_of_all_cells_V": {"mean": 0.132, "standard_error": 0.076, "cells": 128, "mean_from_the_stack_with_no_layer": 0.542}, "r2SCAN": {"vacuum_step_hafnia_less_silica_eV": -1.519, "slab_gap_eV": 4.045, "highest_filled_state_shares": {"O": 0.94, "Si": 0.0, "Hf": 0.06, "Ga": 0.01}, "lowest_empty_state_shares": {"O": 0.58, "Si": 0.02, "Hf": 0.14, "Ga": 0.26}, "threshold_shift_V": -0.428, "largest_force_left_eV_per_angstrom": 0.234, "dopants": {"Ga": {"effective_coordination_number": 4.35, "oxygen_bond_angstrom": 1.898, "share_of_its_oxygens_on_Si": 0.23, "share_of_its_oxygens_on_Hf": 0.74}}, "Si_O_Si_bridges": 43, "oxygens_on_one_Si": 10, "O_O_bonds": 0}, "structure_from_the_learned_potentials": {"cell_angstrom": [10.5, 10.5, 30.0], "elements": "O O O O O Si O Si O O O O Si O Si O Si O Si O O O O Si O Si Si Si O Si O O O Si O Si Si O Si Si O O Si O O Si O Si O O O O O O O Si Si O O O O Si O O O O O O Si O O Si O O O O Hf O Hf Hf Hf Hf O O O O O O O Hf O O O O O O Hf O Hf Hf O O O O O O Hf O O O O Hf O Hf O O O Hf O Hf O O O O Hf O O O O O Hf Hf Hf O O Hf Hf O O Hf O Hf Hf Hf Ga O Ga Ga O O O O O Ga Ga Ga O O O O Ga O Ga O Ga O O Ga O O Ga O Ga O", "tags": "111010001010100110011111111010010001111111010010001100111010000001000010112111222221212221211121221211112122112121212222221122122212111112112112111111111111111111111111111111", "positions_angstrom": [[4.066, 2.251, 10.213], [2.81, 7.94, 10.302], [7.802, 7.869, 12.168], [7.817, 4.798, 8.246], [9.651, 5.253, 13.027], [1.522, 1.25, 6.496], [5.402, 3.393, 7.99], [4.64, 0.647, 6.627], [5.162, 0.06, 10.809], [2.52, 8.545, 5.676], [4.142, 4.752, 9.998], [1.077, 5.396, 6.976], [4.264, 0.729, 9.654], [9.558, 6.74, 8.208], [8.636, 4.002, 7.09], [9.175, 0.983, 9.086], [3.827, 7.969, 11.595], [3.071, 0.876, 6.382], [10.462, 2.067, 8.849], [1.704, 9.426, 14.704], [4.055, 5.602, 18.979], [7.436, 6.787, 9.782], [1.576, 0.46, 12.413], [10.292, 5.809, 11.678], [7.701, 9.351, 10.083], [2.532, 5.292, 12.407], [2.547, 10.236, 13.563], [1.106, 8.886, 6.393], [9.024, 9.085, 14.065], [4.436, 5.568, 5.994], [0.708, 10.421, 5.933], [0.47, 2.148, 10.425], [4.964, 9.688, 5.993], [10.241, 6.297, 6.788], [1.336, 2.779, 5.89], [6.123, 0.657, 11.973], [6.052, 3.266, 13.241], [5.4, 1.841, 12.761], [4.385, 3.589, 11.109], [8.449, 0.277, 10.327], [5.406, 7.972, 11.086], [9.466, 5.218, 10.386], [2.011, 4.146, 6.522], [3.578, 6.524, 12.281], [1.316, 8.785, 8.02], [4.153, 4.334, 8.474], [3.226, 3.821, 12.212], [5.995, 3.208, 6.465], [0.04, 7.7, 6.01], [4.352, 5.691, 7.615], [2.139, 1.351, 17.03], [7.58, 2.934, 18.496], [7.597, 3.036, 6.36], [9.241, 5.176, 6.121], [2.934, 10.327, 9.444], [0.322, 1.331, 11.868], [6.99, 7.992, 10.733], [9.753, 3.099, 7.831], [6.502, 10.097, 13.071], [5.626, 4.54, 5.6], [3.855, 8.33, 7.915], [4.02, 8.399, 6.285], [4.667, 7.1, 5.549], [5.421, 1.825, 5.861], [1.115, 1.322, 8.041], [7.429, 1.228, 11.133], [2.792, 3.655, 7.876], [5.012, 0.698, 8.211], [2.661, 8.774, 8.937], [3.067, 4.83, 5.48], [5.802, 4.021, 11.783], [8.626, 5.834, 9.176], [5.218, 1.765, 16.958], [7.11, 4.938, 15.946], [2.294, 1.924, 24.518], [2.215, 9.277, 18.732], [5.889, 6.76, 19.194], [2.328, 5.468, 20.951], [7.544, 8.322, 24.091], [2.292, 5.736, 22.996], [0.543, 8.323, 24.094], [0.544, 3.071, 24.093], [7.544, 6.849, 22.703], [7.593, 7.943, 19.745], [0.543, 9.573, 22.509], [9.286, 10.417, 20.892], [0.544, 1.6, 22.704], [5.794, 7.177, 24.517], [0.544, 4.323, 22.511], [3.952, 4.234, 20.396], [9.291, 9.616, 24.465], [7.563, 3.177, 13.67], [9.299, 5.457, 20.723], [2.076, 5.246, 13.952], [9.292, 1.924, 24.517], [7.53, 5.444, 18.841], [4.044, 8.322, 24.094], [7.542, 1.599, 22.703], [9.113, 10.006, 15.887], [5.793, 5.735, 22.995], [7.762, 0.436, 18.883], [2.229, 0.399, 20.91], [5.854, 5.476, 20.882], [4.084, 5.855, 15.939], [2.293, 7.175, 24.52], [5.633, 3.003, 20.147], [5.792, 0.486, 22.993], [9.293, 7.175, 24.519], [4.459, 8.055, 19.535], [1.068, 5.4, 18.962], [4.041, 4.321, 22.512], [0.503, 4.078, 20.308], [7.543, 9.572, 22.507], [3.3, 4.354, 15.158], [4.041, 9.572, 22.51], [3.992, 9.567, 16.475], [2.291, 9.617, 24.468], [2.292, 0.486, 22.994], [0.544, 6.85, 22.704], [9.293, 0.487, 22.992], [5.793, 1.926, 24.518], [5.792, 4.367, 24.47], [0.112, 7.786, 19.605], [0.421, 0.724, 19.1], [7.543, 3.071, 24.094], [4.043, 1.599, 22.704], [2.311, 3.031, 19.894], [4.043, 6.848, 22.707], [7.541, 4.322, 22.51], [2.29, 4.366, 24.47], [1.843, 8.991, 16.723], [9.293, 5.736, 22.995], [7.518, 4.068, 20.355], [10.38, 8.995, 16.905], [9.724, 3.787, 15.639], [2.344, 7.036, 19.4], [3.851, 9.715, 20.401], [9.293, 4.365, 24.467], [2.302, 8.281, 20.963], [0.656, 9.558, 20.371], [5.794, 9.617, 24.467], [8.438, 4.304, 17.142], [5.959, 1.505, 18.769], [4.043, 3.071, 24.095], [9.124, 6.765, 19.278], [10.229, 2.261, 12.995], [9.304, 3.643, 13.805], [7.605, 9.704, 20.439], [3.356, 0.914, 14.364], [5.032, 3.806, 14.374], [5.863, 0.001, 20.699], [10.226, 3.147, 18.272], [5.989, 7.323, 17.283], [0.525, 2.543, 16.625], [3.822, 0.925, 16.148], [5.844, 6.142, 15.788], [1.306, 5.309, 11.389], [3.45, 9.164, 12.654], [9.719, 10.473, 11.456], [4.019, 0.816, 19.11], [9.264, 1.606, 19.188], [1.947, 7.074, 17.21], [7.165, 8.629, 13.785], [9.854, 1.236, 16.105], [0.848, 5.564, 17.144], [1.738, 4.044, 16.483], [9.555, 6.003, 17.473], [9.548, 8.73, 12.345], [9.238, 2.883, 20.601], [7.169, 9.761, 16.085], [2.212, 1.357, 18.969], [5.949, 7.69, 14.72], [5.634, 8.833, 16.268], [10.495, 7.436, 11.647]]}, "structure_after_r2SCAN": {"cell_angstrom": [10.5, 10.5, 30.0], "elements": "O O O O O Si O Si O O O O Si O Si O Si O Si O O O O Si O Si Si Si O Si O O O Si O Si Si O Si Si O O Si O O Si O Si O O O O O O O Si Si O O O O Si O O O O O O Si O O Si O O O O Hf O Hf Hf Hf Hf O O O O O O O Hf O O O O O O Hf O Hf Hf O O O O O O Hf O O O O Hf O Hf O O O Hf O Hf O O O O Hf O O O O O Hf Hf Hf O O Hf Hf O O Hf O Hf Hf Hf Ga O Ga Ga O O O O O Ga Ga Ga O O O O Ga O Ga O Ga O O Ga O O Ga O Ga O", "tags": "111010001010100110011111111010010001111111010010001100111010000001000010112111222221212221211121221211112122112121212222221122122212111112112112111111111111111111111111111111", "positions_angstrom": [[3.966, 2.188, 10.222], [2.848, 7.873, 10.253], [7.908, 7.84, 12.148], [7.817, 4.798, 8.246], [9.811, 5.25, 12.988], [1.522, 1.25, 6.496], [5.402, 3.393, 7.99], [4.64, 0.647, 6.627], [5.179, 0.045, 10.797], [2.52, 8.545, 5.676], [4.097, 4.71, 10.009], [1.077, 5.396, 6.976], [4.265, 0.689, 9.652], [9.558, 6.74, 8.208], [8.636, 4.002, 7.09], [9.187, 0.98, 9.107], [3.92, 7.869, 11.497], [3.071, 0.876, 6.382], [10.462, 2.067, 8.849], [1.699, 9.167, 14.417], [4.265, 4.881, 18.577], [7.447, 6.75, 9.785], [1.703, 0.295, 12.198], [10.391, 5.818, 11.615], [7.77, 9.302, 10.036], [2.582, 5.268, 12.365], [2.589, 10.049, 13.379], [1.106, 8.886, 6.393], [9.051, 9.009, 14.155], [4.436, 5.568, 5.994], [0.708, 10.421, 5.933], [0.504, 2.136, 10.405], [4.964, 9.688, 5.993], [10.241, 6.297, 6.788], [1.336, 2.779, 5.89], [6.163, 0.506, 11.999], [6.38, 3.171, 12.938], [5.586, 1.741, 12.853], [4.431, 3.509, 11.04], [8.51, 0.212, 10.341], [5.473, 7.912, 10.99], [9.521, 5.228, 10.359], [2.011, 4.146, 6.522], [3.664, 6.441, 12.213], [1.316, 8.785, 8.02], [4.153, 4.334, 8.474], [3.398, 3.8, 12.293], [5.995, 3.208, 6.465], [0.04, 7.7, 6.01], [4.352, 5.691, 7.615], [2.258, 0.675, 16.789], [7.864, 2.112, 18.196], [7.597, 3.036, 6.36], [9.241, 5.176, 6.121], [2.928, 10.307, 9.452], [0.442, 1.219, 11.786], [7.072, 7.97, 10.74], [9.753, 3.099, 7.831], [6.444, 9.85, 13.005], [5.626, 4.54, 5.6], [3.855, 8.33, 7.915], [4.02, 8.399, 6.285], [4.667, 7.1, 5.549], [5.421, 1.825, 5.861], [1.115, 1.322, 8.041], [7.475, 1.098, 11.189], [2.792, 3.655, 7.876], [5.012, 0.698, 8.211], [2.661, 8.774, 8.937], [3.067, 4.83, 5.48], [5.978, 3.751, 11.445], [8.626, 5.834, 9.176], [5.412, 1.151, 16.648], [7.3, 4.274, 15.764], [2.516, 1.18, 24.123], [2.365, 8.588, 18.336], [6.07, 5.986, 18.737], [2.523, 4.765, 20.531], [7.766, 7.578, 23.696], [2.514, 4.992, 22.6], [0.766, 7.579, 23.698], [0.766, 2.327, 23.698], [7.766, 6.105, 22.308], [7.796, 7.181, 19.345], [0.765, 8.829, 22.113], [9.462, 9.661, 20.476], [0.766, 0.856, 22.308], [6.017, 6.433, 24.122], [0.766, 3.579, 22.115], [4.174, 3.533, 20.008], [9.514, 8.872, 24.069], [7.904, 3.089, 13.281], [9.528, 4.757, 20.335], [2.108, 5.155, 13.899], [9.515, 1.18, 24.122], [7.678, 4.63, 18.515], [4.266, 7.578, 23.699], [7.765, 0.855, 22.308], [8.945, 9.671, 16.16], [6.015, 4.991, 22.6], [8.096, -0.397, 18.193], [2.47, -0.336, 20.52], [6.032, 4.736, 20.504], [4.226, 5.248, 15.743], [2.515, 6.431, 24.124], [5.839, 2.253, 19.742], [6.015, -0.258, 22.597], [9.516, 6.431, 24.123], [4.682, 7.362, 19.02], [1.342, 4.703, 18.455], [4.264, 3.577, 22.117], [0.738, 3.435, 19.867], [7.765, 8.828, 22.112], [3.438, 3.922, 14.693], [4.264, 8.828, 22.114], [3.982, 8.946, 16.072], [2.513, 8.873, 24.072], [2.515, -0.258, 22.598], [0.766, 6.106, 22.309], [9.516, -0.257, 22.597], [6.015, 1.182, 24.122], [6.015, 3.623, 24.074], [0.341, 7.067, 19.273], [0.62, 0.071, 18.812], [7.765, 2.327, 23.698], [4.266, 0.855, 22.309], [2.547, 2.328, 19.555], [4.265, 6.104, 22.312], [7.763, 3.578, 22.115], [2.512, 3.622, 24.075], [1.839, 8.435, 16.353], [9.516, 4.992, 22.599], [7.719, 3.298, 20.023], [10.396, 8.553, 16.697], [10.152, 3.576, 15.446], [2.538, 6.336, 18.911], [4.075, 8.944, 19.992], [9.515, 3.621, 24.071], [2.555, 7.556, 20.526], [0.864, 8.844, 19.981], [6.016, 8.873, 24.071], [8.628, 3.633, 16.882], [6.181, 0.739, 18.392], [4.266, 2.327, 23.699], [9.339, 6.083, 18.935], [10.586, 2.161, 13.008], [9.606, 3.575, 13.64], [7.849, 8.91, 20.021], [3.374, 0.718, 14.217], [5.453, 3.992, 13.984], [6.166, -0.741, 20.201], [10.523, 2.576, 18.01], [6.203, 6.567, 16.867], [0.82, 1.95, 16.366], [3.955, 0.338, 15.928], [6.011, 5.408, 15.215], [1.394, 5.252, 11.308], [3.579, 9.046, 12.548], [9.783, 10.426, 11.456], [4.241, 0.06, 18.718], [9.505, 0.99, 18.755], [1.936, 6.487, 16.732], [7.197, 8.478, 13.867], [9.751, 0.94, 16.108], [0.928, 4.885, 16.624], [2.077, 3.363, 16.085], [9.674, 5.382, 17.217], [9.632, 8.67, 12.472], [9.456, 2.166, 20.263], [6.99, 9.126, 15.731], [2.424, 0.649, 18.71], [6.024, 7.098, 14.335], [5.531, 8.015, 15.959], [10.589, 7.435, 11.639]]}, "run_times": ["melt and quench of 2 cells with the learned potential PET-MAD, 64 runs (174 atoms): 2,351 to 6,699 s each on 4 vCPUs (AMD EPYC, Intel Xeon).", "r²SCAN relaxation, 128 runs (174 atoms): 99 to 1,350 s each on 16 vCPUs (AMD EPYC, Intel Xeon).", "HSE06 single point, 4 runs (174 atoms): 418 to 975 s each on 16 vCPUs (AMD EPYC, Intel Xeon)."]}